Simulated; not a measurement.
{"formula": "Mn6NiGaN2", "space_group": "Fm-3m", "property": "magnetocrystalline anisotropy and orbital moments", "method": {"name": "r²SCAN with spin–orbit coupling, by second variation with a local stand-in for r²SCAN's exchange–correlation kernel in the spins' response", "program": "dft", "known_error": "We haven't tested its orbital moments against measurements."}, "notes": ["Orbital moments are means over a site's atoms, within atomic spheres, in second variation, and positive where parallel to the atom's spin.", "The finest k-mesh has 343 points, with 77 empty bands and a smearing of 0.1 eV.", "The remaining notes are on the crystal's structure and ground state.", "r²SCAN can give a metal moments that are too large, or that the real one lacks, and can choose the wrong order.", "r²SCAN's large moments on Mn made several metals' volumes over 5% too large in our tests."], "values": {"anisotropy_constant_MJ_per_m3": null, "spin_magnetisation_T": 2.04, "orbital_moments_μB": {"spins along a": {"Mn": 0.005, "Ni": 0.061, "N": -0.002}}}, "structure": {"cell": {"a": 7.853}, "sites": [["Mn", "24d", 0, 0.25, 0.25], ["Ni", "4a", 0, 0, 0], ["Ga", "4b", 0.5, 0.5, 0.5], ["N", "8c", 0.25, 0.25, 0.25]], "relaxed_in": "r²SCAN", "starting_structure": "a calculated one, made by putting other elements into a structure from the Materials Project or the Crystallography Open Database and relaxing it with the learned potential PET-OMat"}, "ground_state": {"method": "r²SCAN", "program": "dft", "energy_above_hull_meV_per_atom": 23, "magnetic_order": "ferromagnetic"}, "notes_on_the_results": {"notes": ["Spin–orbit coupling is added to the collinear state by second variation. In r²SCAN the spin moments within atomic spheres are Mn 3.07, Ni 0.82, Ga −0.24, N −0.05 μB.", "The crystal and its order are cubic, so to second order in the coupling no direction is favoured. The fourth-order constant that is left isn't calculated. In a metal it is usually some hundredths of a MJ/m³, but can be much more where an atom has a large orbital moment."]}, "run_times": {"this_property": ["r²SCAN single point with force-theorem magnetic anisotropy (10 atoms, 7×7×7 k-mesh, spin-polarised): 59 s on 4 vCPUs (Intel Xeon)."]}}